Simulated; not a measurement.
{"formula": "Ti6Pd5Al", "space_group": "Immm", "property": "magnetic ground state among collinear orders", "method": {"name": "r²SCAN", "program": "dft", "known_error": "On metals with no moment on V to Ni or in an f shell in our tests, it told rightly whether a magnet has a net moment or is an antiferromagnet in 4 of 7, gave moments to 7 of 18 that have no magnetic order, and made weak magnets' moments several times too large. Its competing phases and elements may have used any of our builds. Put on one zero, their energies agreed within 0.13 meV per atom in nine of ten, but about one magnetic run in fifty ended in another state."}, "notes": ["The moments are spins alone, and a site's is that within a sphere whose radius is about 0.4 of its atom's shortest bond.", "A label such as Ti1 counts that element's sites, in the structure's order.", "r²SCAN can give a metal moments that are too large, or that the real one lacks, and can choose the wrong order."], "caution": "Some of these results are doubtful; see the notes after them.", "values": {"magnetic_order": "antiferromagnetic", "kind_of_order_is_decided_in_this_method": true, "net_moment_μB_per_formula_unit": 0.0, "site_moments_μB": {"Ti1": [0.63, -0.63], "Ti2": [0.69, -0.69]}, "list_of_orders": [{"order": "the ground state's order (spins opposed in none of the Ti2–Ti2 pairs at 2.78 Å, none of the Ti1–Ti2 pairs at 2.81 Å and all of the Ti1–Ti1 pairs at 3.82 Å)", "energy_meV_per_magnetic_atom": -5.0}, {"order": "parallel spins", "energy_meV_per_magnetic_atom": 0}, {"order": "spins opposed in none of the Ti2–Ti2 pairs at 2.78 Å, half of the Ti1–Ti2 pairs at 2.81 Å and none of the Ti1–Ti1 pairs at 3.82 Å", "energy_meV_per_magnetic_atom": 11.1}, {"order": "spins opposed in all of the Ti2–Ti2 pairs at 2.78 Å, none of the Ti1–Ti2 pairs at 2.81 Å and all of the Ti1–Ti1 pairs at 3.82 Å", "energy_meV_per_magnetic_atom": 11.2}]}, "structure": {"cell": {"a": 3.947, "b": 7.967, "c": 11.852}, "sites": [["Ti", "4g", 0, 0.2397, 0], ["Ti", "8l", 0, 0.2561, 0.3318], ["Pd", "2b", 0, 0.5, 0.5], ["Pd", "4i", 0, 0, 0.1714], ["Pd", "4j", 0.5, 0, 0.3423], ["Al", "2c", 0.5, 0.5, 0]], "relaxed_in": "r²SCAN", "starting_structure": "a calculated one from the Alexandria database"}, "ground_state": {"method": "r²SCAN", "program": "dft", "energy_above_hull_meV_per_atom": 42}, "notes_on_the_results": {"notes": ["By their coarse meshes of k-points, the list's energies can be several meV off.", "Spins are parallel out to 2.81 Å, and opposed in all of the Ti1–Ti1 pairs at 3.82 Å and in all of the Ti2–Ti2 pairs at 3.89 Å. The spins form alternating (010) layers, 4.0 Å apart.", "This is the lowest state found from 27 collinear starts. The list's distances and energies, per Ti, are from rougher runs with fewer k-points, on the structure relaxed from parallel spins. With the two compared states relaxed and with the full k-points, this state lies 6.2 meV per Ti below parallel spins. The list leaves out further states, from +11.2 up."]}}